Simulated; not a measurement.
{"formula": "AgCrP2S6", "space_group": "P2/c", "property": "orbital make-up of the electronic states", "method": {"name": "r²SCAN+rVV10, with Löwdin's projections of the states", "program": "our DFT code", "known_error": "In our tests on 61 crystals, our DFT code and VASP agreed within 0.05 eV on a centre and 1 point on a share nine times in ten, but another choice of orbitals often changes a share by 10 to 60% of itself, and typically moves a centre by 0.1 eV, or by 0.3 for an early metal's d and 0.7 for a metal's p."}, "notes": ["Our DFT code projects the states on free atoms' orbitals, made orthogonal by Löwdin's method, and our own script averages over energy, so counts and shares are approximate.", "A shell's centre is the mean energy of the middle 80% of its filled states, over all its element's atoms, and its marks are the means around their 10% and 90% points. Its count includes its share of the bonds, so a formally empty shell has one too.", "Energies are from the valence-band top, and states are counted down to −12 eV, or −17 for Cr 3d, P 3p and S 3p. A shell may have gaps between its marks, so its centre is a mean and needn't be a level. Weight in a distant band can pull a mark far out, and the centre too.", "The shares of the highest filled and the lowest empty state are means over any states that are degenerate with them. Those within 0.3 eV can differ, since a flatter band nearby can outweigh that state.", "The rest of the states lies in shells that aren't named, such as most elements' outer s, or in no orbital, as between the atoms. Most metals' empty p shells aren't projected on, so their neighbours' counts and shares take in part of that weight.", "The remaining notes are on the crystal's structure and ground state.", "Without a U, the gap in r²SCAN+rVV10 of a compound with moments on an open d shell can be several times too narrow.", "r²SCAN+rVV10 can choose the wrong magnetic order, or give one to a crystal that really has none."], "structure": {"cell": {"a": 6.763, "b": 10.6, "c": 5.877, "beta": 105.82}, "sites": [["Ag", "2e", 0, 0.0626, 0.25], ["Cr", "2e", 0, 0.4217, 0.25], ["P", "4g", 0.1695, 0.2536, 0.797], ["S", "4g", 0.2282, 0.4232, 0.9913], ["S", "4g", 0.2375, 0.2696, 0.4825], ["S", "4g", 0.2847, 0.1033, 0.9818]], "relaxed_in": "r²SCAN+rVV10", "starting_structure": "a measured one from the Crystallography Open Database"}, "values": {"filled_shells": {"Ag 4d": {"electrons_per_atom": 9.9, "centre_eV": -2.7, "lower_mark_eV": -3.7, "upper_mark_eV": -0.9}, "Cr 3d": {"electrons_per_atom": 4.7, "centre_eV": -2.47, "lower_mark_eV": -5.5, "upper_mark_eV": -1.1}, "P 3p": {"electrons_per_atom": 2.9, "centre_eV": null, "lower_mark_eV": null, "upper_mark_eV": -2.5}, "S 3p": {"electrons_per_atom": 4.5, "centre_eV": -3.14, "lower_mark_eV": -6.6, "upper_mark_eV": -0.7}}, "shares_within_0.3_eV_of_the_valence_band_top_percent": {"S 3p": 65, "Ag 4d": 25, "Cr 3d": 3, "P 3p": 2, "the rest": 5}, "shares_within_0.3_eV_of_the_conduction_band_bottom_percent": {"Cr 3d": 54, "S 3p": 33, "P 3p": 3, "Ag 4d": 1, "the rest": 9}, "shares_of_the_highest_filled_state_percent": {"S 3p": 65, "Ag 4d": 25, "Cr 3d": 3, "P 3p": 1, "the rest": 6}, "shares_of_the_lowest_empty_state_percent": {"Cr 3d": 53, "S 3p": 32, "P 3p": 4, "Ag 4d": 1, "the rest": 10}}, "ground_state": {"method": "r²SCAN+rVV10", "program": "our DFT code", "energy_above_hull_meV_per_atom": 0, "magnetic_order": "antiferromagnetic"}, "notes_on_the_results": {"notes": ["Part of P 3p lies far down, among the s bands, which pull its lower mark down to −13.7 eV, and can pull its centre too, which comes out at −7.52 eV, so neither is given as a value."]}, "run_times": {"this_property": ["Our DFT code, r²SCAN+rVV10 single point with density of states (40 atoms, 60 k-points, 270-point k-mesh for the density of states, spin-polarised): 3.3 min on 16 vCPUs (AMD EPYC)."]}}